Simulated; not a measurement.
{"formula": "CsGaGeO4", "space_group": "P6_3", "property": "band gap", "method": {"name": "HSE06, without phonons or spin–orbit coupling, but for the values that name the coupling", "program": "dft", "known_error": "In our tests on crystals other than halides to which it gave 4 to 6 eV, HSE06 missed 14 measured band gaps by 0.4 eV on average, nearly always too narrow, and 28 edges of absorption by as much, either way."}, "values": {"band_gap_eV": 5.18, "gap_type": "indirect", "valence_top_at": "K", "conduction_bottom_at": "Γ", "least_direct_gap_eV": 5.24, "least_direct_gap_at": "Γ", "band_gap_with_spin_orbit_eV": 5.18}, "structure": {"cell": {"a": 5.508, "c": 9.316}, "sites": [["Cs", "2a", 0, 0, 0], ["Ga", "2b", "1/3", "2/3", 0.1901], ["Ge", "2b", "1/3", "2/3", 0.8064], ["O", "2b", "1/3", "2/3", 0.9934], ["O", "6c", 0.01, 0.6168, 0.7478]], "relaxed_in": "r²SCAN", "starting_structure": "a calculated one, made by putting other elements into a structure from the Materials Project or the Crystallography Open Database and relaxing it with the learned potential PET-OMat"}, "ground_state": {"method": "r²SCAN", "program": "dft", "energy_above_hull_meV_per_atom": 16, "band_gap_eV": 4.0, "magnetic_order": "none"}, "notes_on_the_results": {"notes": ["Spin–orbit coupling doesn't change the gap in r²SCAN on this structure, and so is taken not to change HSE06's."]}, "run_times": {"this_property": ["HSE06 single point with band energies (14 atoms, 32 k-points, bands at 3 k-points): 24 s on 16 vCPUs (Intel Xeon).", "r²SCAN+SOC single point with band energies (14 atoms, 48 k-points, with a search for the band edges over many further k-points): 23 s on 16 vCPUs (AMD EPYC).", "Together these used 13 vCPU-minutes.", "Of these, the runs added for a study of the band edges with spin–orbit coupling (methods run: r²SCAN+SOC) used 6.1 vCPU-minutes.", "A calculation may also rest on runs that weren't added for it."]}}